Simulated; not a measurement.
{"material": "amorphous SiO₂/largely crystalline HfO₂ with an oxide layer of 75% P and 25% Zr", "family": "dipole layers between amorphous silica and largely crystalline hafnia", "design": {"dopant": "Zr", "codopant": "P", "share": 75}, "added_cations_1e14_per_cm2": {"P": 5.44, "Zr": 1.81}, "method": "Learned potentials made this structure. NEP89 quenched the two films, and PET-MAD relaxed them, and then, with every mass set to 25 u, melted the middle of the stack at 5000 K, held it at 3200 K for 4.5 ps, cooled it to 1400 K in 9 ps and then to 100 K, and relaxed it. r²SCAN at 500 eV (PAW, Γ point, dipole correction) then relaxed it for up to 12 steps, towards 0.12 eV/Å. Atoms tagged 0 stayed where the potentials put them, and those tagged 2 moved as one body. The undoped stacks' and crystalline oxides' values were calculated beforehand in the DFT code, with the same PAW files. A threshold shift is the vacuum step of a blank, which is the same stack with a layer of HfO₂, less this stack's. In trials with P alone, no chain of bonds joined the silica to the hafnia in 3 of 16 cells. The shift of such a cell is that of two separate faces with the oxide between them, and not of a bonded gate stack.", "check_against_measurements": "This method missed its check: for six elements, differences between mean shifts were 0.32 V off, where 0.25 was allowed and predicting no change gives 0.44. That supports a large change's direction, and not its size. The other quantities are unchecked. No measured shift was compared for P. No measured shift was compared for Zr.", "limits": "There is no silicon channel, gate metal or fixed charge, and the layer was put at the interface by hand. The potentials have no explicit long-range electrostatics. PET-MAD's energies favour large dipoles more than r²SCAN's do, so it probably exaggerates differences between layers. The slab's free faces can set its gap. The melt's height is fixed by an assumed volume for each oxide, which the added thickness mostly repeats.", "note": "This is one small glass. Its step scatters from glass to glass by 0.6 to 1.2 V, depending on the layer, so only the mean of many is a prediction. A state's shares are as the DFT code divides it among the atoms, and another division would give other shares.", "zero_of_the_shifts": "The blank only adds HfO₂ to HfO₂, which should shift nothing, yet its vacuum step lies 0.26 ± 0.05 V from that of the stack with no layer, for an unknown cause. So the zero of these shifts is unsure by about that much, and those from the blank were mostly more negative than the measured ones.", "threshold_shift_of_all_cells_V": {"mean": -0.471, "standard_error": 0.108, "cells": 128, "mean_from_the_stack_with_no_layer": -0.206}, "r2SCAN": {"vacuum_step_hafnia_less_silica_eV": -0.258, "slab_gap_eV": 4.214, "highest_filled_state_shares": {"O": 0.96, "Si": 0.0, "Hf": 0.04, "P": 0.0, "Zr": 0.0}, "lowest_empty_state_shares": {"O": 0.44, "Si": 0.07, "Hf": 0.27, "P": 0.01, "Zr": 0.22}, "threshold_shift_V": -1.603, "largest_force_left_eV_per_angstrom": 0.701, "dopants": {"P": {"effective_coordination_number": 3.91, "oxygen_bond_angstrom": 1.535, "share_of_its_oxygens_on_Si": 0.05, "share_of_its_oxygens_on_Hf": 0.73}, "Zr": {"effective_coordination_number": 3.91, "oxygen_bond_angstrom": 1.973, "share_of_its_oxygens_on_Si": 0.14, "share_of_its_oxygens_on_Hf": 0.43}}, "Si_O_Si_bridges": 47, "oxygens_on_one_Si": 2, "O_O_bonds": 0}, "structure_from_the_learned_potentials": {"cell_angstrom": [10.5, 10.5, 30.0], "elements": "O O O O Si O Si O O O O O Si O O Si Si Si O Si Si O O O Si O Si O O Si O O O Si O O O O O Si Si O O Si O O O O O Si Si O O O O O O Si Si O Si O O O Si Si O O Si O O Si O Hf Hf O O O O O O O O O O O O Hf O O Hf Hf O O O Hf Hf O O Hf O Hf Hf O Hf Hf Hf Hf O O Hf O Hf O O O O O O O O O O Hf O O O O Hf Hf Hf Hf O O O O Hf O Hf O O Hf O O P Zr P O O O O P O O O O O O O Zr O O O O O P O P O O P", "tags": "010011110010000101000110111100010010000011101100100010111111000110101101212112222211122112221222111211121121112222121111211121222112122222212111111111111111111111111111111", "positions_angstrom": [[7.958, 3.794, 7.579], [6.097, 8.495, 9.982], [5.118, 6.359, 5.279], [9.864, 5.05, 6.028], [2.89, 9.736, 9.453], [0.826, 2.825, 9.758], [3.425, 4.568, 10.839], [6.278, 10.108, 11.997], [9.252, 0.925, 7.73], [0.346, 1.408, 5.598], [1.404, 5.591, 14.854], [6.62, 9.999, 7.593], [1.799, 3.466, 8.542], [5.679, 4.941, 7.368], [5.818, 0.955, 5.42], [0.318, 7.694, 11.951], [1.825, 1.175, 6.275], [6.049, 8.533, 11.627], [1.164, 7.209, 6.486], [4.845, 2.131, 5.971], [5.746, 4.946, 5.735], [6.397, 3.711, 9.634], [6.799, 2.269, 11.777], [1.703, 10.051, 6.281], [0.901, 1.328, 10.397], [4.667, 7.919, 12.244], [8.165, 6.35, 11.67], [7.404, 4.896, 11.791], [5.318, 7.782, 7.609], [0.31, 5.913, 7.06], [3.46, 8.271, 5.934], [2.185, 4.334, 11.824], [8.858, 8.914, 8.76], [5.643, 9.071, 8.542], [3.607, 6.174, 10.659], [2.117, 8.838, 8.359], [7.311, 4.863, 5.27], [4.976, 3.59, 5.219], [1.847, 2.175, 7.563], [2.095, 8.552, 6.761], [9.428, 7.504, 9.319], [2.889, 8.831, 10.755], [7.711, 0.556, 9.964], [9.296, 1.217, 6.101], [0.048, 9.158, 12.632], [3.16, 3.886, 9.37], [4.357, 10.012, 8.86], [9.771, 6.56, 8.085], [8.356, 6.58, 10.084], [6.4, 3.652, 8.052], [5.002, 7.804, 6.009], [8.697, 2.614, 5.525], [0.168, 7.813, 10.333], [8.28, 0.032, 5.552], [10.261, 0.283, 9.946], [8.674, 0.548, 12.446], [4.794, 3.954, 11.638], [8.95, 0.026, 9.037], [7.344, 0.747, 11.548], [1.839, 7.212, 12.349], [6.719, 10.214, 5.956], [3.318, 1.574, 5.697], [5.481, 2.404, 7.481], [0.709, 1.274, 12.049], [10.194, 0.231, 12.833], [8.514, 4.124, 6.083], [2.298, 0.666, 9.912], [6.064, 8.851, 5.331], [6.402, 3.74, 11.224], [7.266, 7.601, 12.134], [1.253, 4.799, 7.792], [3.261, 7.494, 11.547], [6.309, 2.398, 22.957], [8.951, 9.106, 20.599], [7.774, 2.396, 24.35], [2.928, 7.333, 19.86], [4.967, 4.11, 21.175], [1.056, 5.899, 22.961], [1.056, 9.403, 22.957], [1.059, 2.402, 22.967], [9.032, 9.412, 22.76], [3.82, 7.652, 24.716], [7.953, 7.196, 19.823], [0.078, 0.966, 16.921], [4.011, 8.777, 16.588], [6.626, 4.144, 24.779], [3.783, 9.413, 22.761], [0.521, 0.72, 19.009], [4.909, 3.491, 16.271], [3.818, 4.15, 24.727], [5.196, 7.647, 23.251], [7.779, 5.895, 24.349], [9.693, 3.816, 13.838], [1.381, 7.651, 24.769], [9.034, 2.399, 22.768], [5.19, 0.649, 23.249], [0.943, 5.626, 16.825], [1.827, 3.92, 17.479], [9.717, 9.3, 15.987], [10.44, 0.652, 23.252], [1.824, 2.015, 19.864], [7.0, 6.516, 18.121], [5.349, 9.496, 20.6], [6.632, 7.646, 24.775], [4.152, 5.971, 20.635], [6.533, 1.982, 16.351], [7.779, 9.4, 24.346], [3.85, 2.546, 20.539], [10.141, 0.217, 20.706], [4.421, 2.719, 18.706], [2.528, 5.899, 24.346], [6.306, 9.398, 22.961], [2.527, 2.4, 24.355], [9.066, 4.15, 24.723], [8.049, 3.909, 20.439], [1.374, 0.649, 24.779], [1.777, 9.84, 18.677], [9.713, 2.814, 18.878], [2.876, 4.517, 19.84], [8.168, 4.835, 18.282], [9.066, 0.648, 24.724], [10.164, 7.559, 21.126], [7.302, 2.497, 18.281], [9.27, 5.799, 20.538], [6.623, 0.649, 24.775], [8.795, 7.291, 17.139], [3.816, 0.652, 24.723], [1.378, 4.153, 24.781], [10.444, 7.652, 23.248], [3.876, 4.398, 17.783], [2.699, 8.171, 18.141], [10.442, 4.148, 23.255], [7.17, 9.862, 20.261], [9.033, 5.901, 22.764], [9.07, 7.653, 24.717], [3.786, 5.896, 22.763], [2.527, 9.403, 24.345], [3.783, 2.404, 22.769], [5.191, 4.145, 23.254], [0.108, 4.344, 21.161], [6.307, 5.894, 22.964], [0.99, 3.896, 19.469], [5.302, 7.58, 21.16], [4.822, 0.828, 21.09], [9.686, 0.396, 15.852], [1.254, 4.184, 13.583], [5.197, 9.356, 17.349], [7.764, 3.356, 15.434], [5.575, 5.195, 14.084], [0.111, 5.623, 18.873], [5.712, 1.805, 14.517], [8.811, 4.345, 14.988], [6.354, 8.398, 17.557], [5.655, 0.237, 16.941], [9.682, 6.552, 12.353], [0.718, 7.785, 17.221], [5.207, 5.73, 18.828], [6.395, 5.759, 16.351], [6.399, 7.589, 14.614], [4.657, 3.369, 14.267], [2.843, 6.25, 17.292], [2.704, 3.082, 14.263], [4.501, 9.448, 18.788], [9.6, 9.305, 18.506], [8.033, 5.626, 14.456], [8.255, 3.451, 18.997], [10.341, 0.599, 14.449], [6.508, 6.16, 14.873], [9.72, 4.728, 16.134], [8.248, 0.8, 15.916], [9.784, 8.392, 17.284]]}, "structure_after_r2SCAN": {"cell_angstrom": [10.5, 10.5, 30.0], "elements": "O O O O Si O Si O O O O O Si O O Si Si Si O Si Si O O O Si O Si O O Si O O O Si O O O O O Si Si O O Si O O O O O Si Si O O O O O O Si Si O Si O O O Si Si O O Si O O Si O Hf Hf O O O O O O O O O O O O Hf O O Hf Hf O O O Hf Hf O O Hf O Hf Hf O Hf Hf Hf Hf O O Hf O Hf O O O O O O O O O O Hf O O O O Hf Hf Hf Hf O O O O Hf O Hf O O Hf O O P Zr P O O O O P O O O O O O O Zr O O O O O P O P O O P", "tags": "010011110010000101000110111100010010000011101100100010111111000110101101212112222211122112221222111211121121112222121111211121222112122222212111111111111111111111111111111", "positions_angstrom": [[7.958, 3.794, 7.579], [6.087, 8.515, 9.97], [5.118, 6.359, 5.279], [9.864, 5.05, 6.028], [2.894, 9.728, 9.454], [0.835, 2.809, 9.756], [3.448, 4.56, 10.794], [6.209, 10.228, 11.937], [9.252, 0.925, 7.73], [0.346, 1.408, 5.598], [2.207, 4.427, 14.802], [6.62, 9.999, 7.593], [1.799, 3.466, 8.542], [5.679, 4.941, 7.368], [5.818, 0.955, 5.42], [0.323, 7.632, 11.916], [1.825, 1.175, 6.275], [6.029, 8.63, 11.596], [1.164, 7.209, 6.486], [4.845, 2.131, 5.971], [5.746, 4.946, 5.735], [6.52, 3.58, 9.634], [6.732, 2.303, 11.908], [1.703, 10.051, 6.281], [0.931, 1.309, 10.384], [4.682, 7.934, 12.219], [8.123, 6.477, 11.812], [7.428, 4.976, 11.732], [5.318, 7.782, 7.609], [0.31, 5.913, 7.06], [3.46, 8.271, 5.934], [2.293, 4.066, 11.792], [8.858, 8.914, 8.76], [5.643, 9.071, 8.542], [3.466, 6.182, 10.67], [2.117, 8.838, 8.359], [7.311, 4.863, 5.27], [4.976, 3.59, 5.219], [1.847, 2.175, 7.563], [2.095, 8.552, 6.761], [9.424, 7.484, 9.341], [2.888, 8.844, 10.768], [7.757, 0.614, 9.99], [9.296, 1.217, 6.101], [-0.01, 9.144, 12.395], [3.176, 3.907, 9.309], [4.357, 10.012, 8.86], [9.771, 6.56, 8.085], [8.346, 6.662, 10.184], [6.4, 3.652, 8.052], [5.002, 7.804, 6.009], [8.697, 2.614, 5.525], [0.242, 7.672, 10.285], [8.28, 0.032, 5.552], [10.283, 0.279, 9.946], [8.721, 0.63, 12.468], [4.859, 4.101, 11.47], [8.966, 0.024, 9.044], [7.378, 0.795, 11.568], [1.842, 7.252, 12.422], [6.719, 10.214, 5.956], [3.318, 1.574, 5.697], [5.481, 2.404, 7.481], [0.815, 1.2, 12.058], [10.225, 0.16, 12.822], [8.514, 4.124, 6.083], [2.323, 0.672, 9.883], [6.064, 8.851, 5.331], [6.435, 3.819, 11.216], [7.338, 7.877, 12.096], [1.253, 4.799, 7.792], [3.234, 7.507, 11.576], [7.153, 1.499, 22.868], [9.78, 8.211, 20.472], [8.618, 1.497, 24.26], [3.615, 6.355, 19.815], [5.791, 3.213, 21.074], [1.9, 4.999, 22.871], [1.9, 8.504, 22.867], [1.903, 1.502, 22.877], [9.876, 8.512, 22.67], [4.664, 6.753, 24.626], [8.796, 6.246, 19.65], [0.679, 0.168, 16.848], [4.732, 7.829, 16.535], [7.47, 3.245, 24.69], [4.627, 8.514, 22.671], [1.305, -0.16, 18.868], [5.571, 2.57, 16.141], [4.662, 3.251, 24.637], [6.04, 6.748, 23.161], [8.623, 4.996, 24.259], [10.437, 2.691, 13.952], [2.225, 6.752, 24.679], [9.878, 1.5, 22.678], [6.034, -0.25, 23.16], [1.729, 4.675, 16.722], [2.625, 2.996, 17.399], [10.506, 8.488, 15.841], [11.284, -0.248, 23.162], [2.653, 1.1, 19.716], [7.794, 5.611, 17.976], [6.155, 8.58, 20.565], [7.476, 6.747, 24.686], [4.952, 5.067, 20.547], [7.107, 1.065, 16.568], [8.623, 8.501, 24.256], [4.706, 1.648, 20.418], [10.951, -0.681, 20.557], [5.327, 1.834, 18.576], [3.372, 4.999, 24.256], [7.15, 8.499, 22.871], [3.371, 1.501, 24.265], [9.91, 3.251, 24.633], [8.883, 3.161, 20.323], [2.218, -0.251, 24.689], [2.54, 8.954, 18.488], [10.497, 1.965, 18.804], [3.708, 3.575, 19.738], [8.771, 3.829, 18.045], [9.91, -0.251, 24.635], [10.994, 6.694, 21.035], [8.078, 1.494, 18.42], [10.129, 4.933, 20.489], [7.467, -0.25, 24.685], [9.528, 6.426, 16.923], [4.66, -0.248, 24.633], [2.222, 3.253, 24.691], [11.288, 6.752, 23.158], [4.652, 3.525, 17.686], [3.416, 7.221, 18.103], [11.286, 3.249, 23.165], [7.969, 8.89, 20.162], [9.877, 5.002, 22.674], [9.914, 6.753, 24.627], [4.63, 4.997, 22.674], [3.371, 8.504, 24.255], [4.627, 1.504, 22.679], [6.035, 3.246, 23.165], [0.957, 3.456, 21.08], [7.151, 4.995, 22.874], [1.796, 2.981, 19.39], [6.1, 6.657, 21.075], [5.66, -0.061, 20.98], [10.184, -0.432, 15.884], [1.94, 3.104, 13.452], [5.894, 8.391, 17.332], [8.554, 2.273, 15.632], [6.328, 4.041, 13.972], [0.877, 4.695, 18.776], [6.531, 0.737, 14.643], [9.57, 3.241, 15.09], [7.121, 7.515, 17.418], [6.198, -0.653, 17.078], [9.664, 6.596, 12.421], [1.459, 6.862, 17.048], [5.986, 4.867, 18.708], [7.058, 5.0, 16.146], [7.384, 6.364, 13.984], [5.461, 2.221, 14.137], [3.606, 5.339, 17.206], [3.531, 2.0, 13.718], [5.245, 8.326, 18.794], [10.379, 8.379, 18.363], [8.79, 4.425, 14.404], [9.028, 2.57, 18.92], [10.527, 0.087, 14.459], [7.31, 5.037, 14.638], [10.479, 3.785, 16.164], [8.743, -0.289, 16.222], [10.54, 7.507, 17.106]]}, "run_times": ["melt and quench of 2 cells with the learned potential PET-MAD, 64 runs (171 atoms): 2,041 to 5,690 s each on 4 vCPUs (AMD EPYC, Intel Xeon).", "r²SCAN relaxation, 128 runs (171 atoms): 149 to 889 s each on 16 vCPUs (AMD EPYC, Intel Xeon).", "HSE06 single point, 4 runs (171 atoms): 454 to 640 s each on 16 vCPUs (AMD EPYC, Intel Xeon)."]}